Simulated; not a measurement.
{"formula": "ZnCoP2O7", "space_group": "C2", "property": "band gap", "method": {"name": "HSE06, without phonons or spin–orbit coupling", "program": "dft", "known_error": "In our tests on 44 magnetic insulators of 3d metals, HSE06 missed the measured gap, mostly an edge of absorption, by 0.7 eV on average, and was usually too wide."}, "notes": ["Whether the gap is direct is judged in the zone of the magnetic cell, which is twice as large as the crystal's primitive cell and folds its bands.", "Excitations within a partly filled d shell can absorb light far below this gap.", "The remaining notes are on the crystal's structure and ground state.", "r²SCAN+U can choose the wrong magnetic order, or give one to a crystal that really has none."], "caution": "The crystal's structure or ground state is in some doubt; see the notes after the results.", "structure": {"cell": {"a": 6.539, "b": 8.3, "c": 4.505, "beta": 103.86}, "sites": [["Zn", "2a", 0, 0, 0], ["Co", "2a", 0, 0.3804, 0], ["P", "4c", 0.2172, 0.6921, 0.4073], ["O", "2b", 0, 0.6978, 0.5], ["O", "4c", 0.1203, 0.1905, 0.2869], ["O", "4c", 0.2237, 0.539, 0.2247], ["O", "4c", 0.2266, 0.8438, 0.2194]], "relaxed_in": "r²SCAN+U (U = 2.3 eV on Co)", "starting_structure": "a calculated one from the Open Quantum Materials Database"}, "values": {"band_gap_eV": 4.96, "gap_type": "indirect", "least_direct_gap_eV": 4.99, "sizes_of_the_largest_moments_within_atomic_spheres_μB": {"Co": 2.64}}, "ground_state": {"method": "r²SCAN+U", "program": "dft", "energy_above_hull_meV_per_atom": 12, "band_gap_eV": 3.81, "magnetic_order": "antiferromagnetic"}, "notes_on_the_results": {"notes": ["The remaining notes are on the crystal's structure and ground state.", "The crystal lies 12 meV per atom above another structure of this formula, one from the Materials Project in space group P2_1/c."]}, "run_times": {"this_property": ["HSE06 single point with band energies (22 atoms, 30 k-points, bands at 7 k-points, spin-polarised): 89 s on 16 vCPUs (AMD EPYC)."]}}